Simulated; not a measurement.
{"formula": "Ba3SrAu2", "space_group": "C2/m", "property": "Mössbauer parameters", "of": {"nucleus": "197Au"}, "method": {"name": "r²SCAN+rVV10", "program": "dft", "known_error": "Those of linear gold(I) were 11 to 38% too small, and those of square-planar gold(III) up to 1.9 mm/s off, most of all where the measured one is near zero. These runs use the DFT code's usual PAW data, as the ground state did."}, "notes": ["The hyperfine field rests on the calculated magnetic order, leaves out its orbital and dipolar parts, which can be as large, and isn't given as a value. It has hardly been tested at this nucleus, and may be several times off.", "Spin–orbit coupling is left out, which can move the gradients at and beside Au. In our tests it moved some heavy elements' by next to nothing, and Bi's in Bi₂Se₃ by over half.", "The gradients are those of the magnetic state, whose order, uneven filling of the orbitals or slight distortion can give a site a gradient or an asymmetry that the structure's symmetry forbids.", "The line was fitted to shifts from −1.47 to +2.45 mm/s, so one outside that range may be further off."], "caution": "The crystal's structure or ground state is in some doubt; see the notes after the results.", "values": {"sites": {"Au1": {"isomer_shift_mm_per_s": null, "quadrupole_splitting_mm_per_s": 0.69, "Vzz_1e21_V_per_m2": 6.54, "asymmetry": 0.03, "Vzz_axis": "towards a neighbouring Ba", "contact_hyperfine_field_T": null}, "Au2": {"isomer_shift_mm_per_s": null, "quadrupole_splitting_mm_per_s": -0.94, "Vzz_1e21_V_per_m2": -8.79, "asymmetry": 0.16, "Vzz_axis": "along its bonds to Ba and Sr", "contact_hyperfine_field_T": null}}}, "structure": {"cell": {"a": 20.11, "b": 4.652, "c": 14.93, "beta": 127.53}, "sites": [["Ba", "4i", 0.0591, 0, 0.1892], ["Ba", "4i", 0.1863, 0, 0.559], ["Ba", "4i", 0.3089, 0, 0.9402], ["Sr", "4i", 0.442, 0, 0.3088], ["Au", "4i", 0.123, 0, 0.8684], ["Au", "4i", 0.3758, 0, 0.6257]], "relaxed_in": "r²SCAN+rVV10", "starting_structure": "a calculated one from the Alexandria database"}, "ground_state": {"method": "r²SCAN+rVV10", "program": "dft", "energy_above_hull_meV_per_atom": 30, "magnetic_order": "ferromagnetic", "kind_of_order_is_decided_in_this_method": false}, "notes_on_the_results": {"notes": ["The parameters are for atoms at rest. Velocities are for the γ ray of 77.3 keV. The splitting has the sign of eQVzz, for the ground level's tabulated quadrupole moment Q of +547 mb (Stone, IAEA, INDC(NDS)-0833, 2021). A site's number counts its element's sites in the structure's order.", "At Au1 the isomer shift comes out as +8.68 mm/s.", "At Au1 the calculation gives a contact hyperfine field of +20.4 T, counted as positive along the crystal's net spin moment.", "At Au2 the isomer shift comes out as +8.81 mm/s.", "At Au2 the calculation gives a contact hyperfine field of +6.3 T, counted as positive along the crystal's net spin moment.", "By Löwdin's projections in the DFT code, Au1's d orbitals hold 9.68 electrons, and dxy + dx²−y² − (dxz + dyz)/2 − dz² is +0.01, with z along the axis of Vzz; Au2's d orbitals hold 9.68 electrons, and dxy + dx²−y² − (dxz + dyz)/2 − dz² is −0.01, with z along the axis of Vzz. These counts move charge from anions to cations, so they compare only between sites with like neighbours, and to about 0.03 electron. A positive imbalance makes Vzz more positive, but uneven p orbitals, which aren't counted, often outweigh it.", "The isomer shift is against a source in Pt, from the density at the nucleus by a straight line that is fitted to the measured shifts of 12 sites. It misses those by nearly a fifth of their range, so the shift isn't given as a value.", "The remaining notes are on the crystal's structure and ground state.", "The magnetic order is undecided, since no order with opposed spins was tried. DFT often gives a metal weak moments that the real one lacks, so this one's may not be real."]}, "run_times": {"this_property": ["r²SCAN+rVV10 single point with electric field gradients (12 atoms, 400 k-points, spin-polarised): 5.1 min on 16 vCPUs (Intel Xeon).", "r²SCAN+rVV10 single point with electric field gradients on a coarser k-mesh as a check (12 atoms, 192 k-points, spin-polarised): 4.5 min on 16 vCPUs (Intel Xeon).", "r²SCAN+rVV10 single point (12 atoms, 192 k-points, spin-polarised): 19 min on 16 vCPUs (AMD EPYC).", "Together these used 7.6 vCPU-hours."]}}